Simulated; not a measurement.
{"formula": "La3Zn4In2", "space_group": "C2/m", "property": "plasma frequency and Fermi velocity", "method": {"name": "r²SCAN", "program": "The DFT code and BoltzTraP2 26.3.1", "known_error": "In our tests on 28 metals, its plasma frequencies missed the measured ones by 13% in the median and were mostly too high, most of all in the magnets Fe and FeSn, at 1.7 and 2.6 times the measured."}, "notes": ["BoltzTraP2 interpolated the bands from 5612 irreducible k-points. The sums over the Fermi surface are at 300 K, without spin–orbit coupling. The plasma frequency is Drude's, unscreened. All electrons are taken to have one mean free path λ, which isn't calculated. Correlations that make electrons heavier are left out.", "These are the figures of the magnetic order that is given, and can change much with that order."], "caution": "The crystal's structure or ground state is in some doubt; see the notes after the results.", "values": {"plasma_frequency_eV": 2.62, "rms_fermi_velocity_1e5_m_per_s": 3.49, "resistivity_times_mean_free_path_1e-16_ohm_m2": 27.8, "lowest_plasma_frequency_eV": 2.49, "highest_plasma_frequency_eV": 2.79, "resistivity_times_mean_free_path_along_best_axis_1e-16_ohm_m2": 24.0, "resistivity_times_mean_free_path_along_worst_axis_1e-16_ohm_m2": 33.1, "spin_polarisation_of_current_percent": 13}, "structure": {"cell": {"a": 11.266, "b": 4.71, "c": 9.055, "beta": 110.76}, "sites": [["La", "2a", 0, 0, 0], ["La", "4i", 0.3396, 0, 0.3244], ["Zn", "4i", 0.0736, 0, 0.4157], ["Zn", "4i", 0.2805, 0, 0.9552], ["In", "4i", 0.3758, 0, 0.7119]], "relaxed_in": "r²SCAN", "starting_structure": "a calculated one from the Alexandria database"}, "ground_state": {"method": "r²SCAN", "program": "dft", "energy_above_hull_meV_per_atom": 37, "magnetic_order": "ferromagnetic", "kind_of_order_is_decided_in_this_method": false}, "notes_on_the_results": {"notes": ["The plasma frequency is 2.79 eV at 19° from a, 2.59 at 19° from the normal to the ab plane and 2.49 along b, with a root mean square of 2.62.", "The resistivity times λ is 24.0 × 10⁻¹⁶ Ω m² at 7° from the normal to the bc plane, 27.8 at 7° from c and 33.1 along b, with a harmonic mean of 27.8.", "The mean plasma frequency is 1.97 eV for the majority spin and 1.73 eV for the minority spin, which add in squares. In these sums the two spins have 0.36 and 0.18 states per eV and atom, with root-mean-square velocities of 3.23 and 3.95 × 10⁵ m/s. With one relaxation time, the current's spin polarisation is 13%, in favour of the majority spin.", "The remaining notes are on the crystal's structure and ground state.", "The magnetic order is undecided, since the lowest states are too close to rank with confidence. DFT often gives a metal weak moments that the real one lacks, so this one's may not be real."]}, "run_times": {"this_property": ["r²SCAN single point with band energies, 14 runs (9 atoms, 576 k-points, spin-polarised): from 41 s (bands at 104 k-points) to 94 s (bands at 1,123 k-points) on 16 vCPUs (AMD EPYC), summing to 16 min.", "BoltzTraP2, band interpolation and Boltzmann transport, 4 runs (9 atoms): from 5 s (13 bands, 104 irreducible k-points) to 15 s (15 bands, 2,017 irreducible k-points) on 4 vCPUs (AMD EPYC), summing to 35 s.", "BoltzTraP2, band interpolation and Boltzmann transport (9 atoms, 15 bands, 5,612 irreducible k-points): 79 s on 32 vCPUs (AMD EPYC).", "Together these used 5.1 vCPU-hours."]}}